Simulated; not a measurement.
{"formula": "BaTi6O13", "space_group": "P-1", "property": "surface energy and band edges", "of": {"face": "(1 1 1)", "termination": "O, with 2 O at 0.15 Å and Ti at 0.32 Å beneath it as cut"}, "method": {"name": "r²SCAN on a slab, with HSE06 for the band edges that are marked so", "program": "dft", "known_error": "In our tests on ten faces, ionisation energies were on average 0.4 eV off in HSE06 and 0.8 in r²SCAN, and up to 1.1 and 1.7 too low (MgO), and seven faces' affinities 0.3 and 0.4 eV off on average, and up to 0.9 and 1.2; the surface energy is untested."}, "notes": ["The cut breaks 10.6 Ti–O (1.85 to 2.11 Å) and 8.0 Ba–O (2.84 to 3.01 Å) bonds per nm², for the two new faces together.", "The slab is bare and stoichiometric. A learned potential (PET-OMat) chose its cut and starting positions, from which r²SCAN relaxed it, with its middle held. A reconstruction may have been missed.", "The remaining notes are on the crystal's structure and ground state.", "In a wide-gap oxide of Ti, V, Nb, Ta, Mo or W, the gap in r²SCAN is typically 0 to 15% below the measured edge of absorption, by our tests."], "values": {"surface_energy_J_per_m2": 0.89, "ionisation_energy_eV": 7.12, "electron_affinity_eV": 3.98, "ionisation_energy_hse06_eV": 7.84, "electron_affinity_hse06_eV": 3.53, "gap_at_face_eV": 3.14, "tensile_surface_stress_averaged_over_directions_N_per_m": -0.3, "outer_atoms_move_out_from_slab_middle_A": {"O": 0.02}}, "structure": {"cell": {"a": 7.481, "b": 7.538, "c": 9.893, "alpha": 72.44, "beta": 74.54, "gamma": 60.98}, "sites": [["Ba", "2i", 0.1757, 0.0313, 0.1307], ["Ti", "2i", 0.0919, 0.1554, 0.503], ["Ti", "2i", 0.1813, 0.3715, 0.7517], ["Ti", "2i", 0.2548, 0.5079, 0.2793], ["Ti", "2i", 0.2908, 0.5411, 0.9809], ["Ti", "2i", 0.3692, 0.7247, 0.5028], ["Ti", "2i", 0.4218, 0.9164, 0.7682], ["O", "2i", 0.0472, 0.4147, 0.3743], ["O", "2i", 0.0628, 0.6754, 0.1405], ["O", "2i", 0.1017, 0.8739, 0.5995], ["O", "2i", 0.1302, 0.542, 0.8721], ["O", "2i", 0.1909, 0.7115, 0.3767], ["O", "2i", 0.2236, 0.1513, 0.6397], ["O", "2i", 0.2406, 0.8288, 0.8904], ["O", "2i", 0.3317, 0.9899, 0.3875], ["O", "2i", 0.3442, 0.2925, 0.1395], ["O", "2i", 0.3734, 0.1308, 0.853], ["O", "2i", 0.3818, 0.4457, 0.6092], ["O", "2i", 0.4446, 0.5828, 0.117], ["O", "2i", 0.4827, 0.2763, 0.3666]], "relaxed_in": "r²SCAN", "starting_structure": "a measured one from the Crystallography Open Database", "slab": {"atoms": 120, "thickness_A": 18.4, "surface_cell": {"a": 7.62, "b": 10.47, "gamma": 109.5}}}, "ground_state": {"method": "r²SCAN", "program": "dft", "energy_above_hull_meV_per_atom": 1, "magnetic_order": "none"}, "run_times": {"this_property": ["The learned potential PET-OMat, first guess at the structure, which DFT may not use (40 atoms): 13 s on 4 vCPUs (AMD EPYC).", "The learned potential PET-OMat, screening and relaxations of candidate slabs, 4 runs: from 2.2 min (at most 128 atoms, 1 face) to 10 min (at most 128 atoms, 12 faces) on 16 vCPUs (AMD EPYC), summing to 23 min.", "r²SCAN relaxation in a fixed cell, 6 runs (cell with vacuum): from 48 s (80 atoms, 6 k-points, 7 steps) to 2.6 min (120 atoms, 9 k-points, 8 steps) on 16 vCPUs (AMD EPYC), summing to 8.6 min.", "r²SCAN single point, 13 runs: from 9 s (40 atoms, 24 k-points) to 81 s (120 atoms, 9 k-points, cell with vacuum) on 16 vCPUs, summing to 7.7 min.", "r²SCAN single point with band energies, 5 runs: from 8 s (40 atoms, 18 k-points, bands at 1 k-point) to 3.2 min (120 atoms, 6 k-points, bands at 17 k-points, cell with vacuum) on 16 vCPUs, summing to 8.2 min.", "HSE06 single point with band energies (40 atoms, 18 k-points, bands at 5 k-points): 56 s on 16 vCPUs (AMD EPYC).", "HSE06 single point, 2 runs (80 atoms, 4 k-points, cell with vacuum): 29 to 32 min each on 32 vCPUs (AMD EPYC).", "HSE06 single point (80 atoms, 4 k-points, cell with vacuum): 35 min on 16 vCPUs (AMD EPYC).", "Together these used 55 vCPU-hours.", "These runs were for 3 cuts of its faces together."]}}